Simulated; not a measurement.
{"formula": "LaPt2Si2", "space_group": "P4/nmm", "property": "phonon spectrum", "method": {"name": "harmonic phonons by finite displacements in r²SCAN", "program": "Our DFT code for the forces and phonopy 4.13 for the interpolation, with our own scripts for the force constants and sums", "known_error": "In our tests of r²SCAN, 11 of 136 crystals with a measured structure had an imaginary mode, and in 7 crystals whose lowest mode was at 20i to 73i cm⁻¹, VASP's lay within 9 cm⁻¹ of it."}, "notes": ["The force constants are from frozen waves at 7 distinct wavevectors, on a superlattice that is at least 12 Å across.", "The electrons are smeared by 0.15 eV, which weakens any anomaly that comes from the Fermi surface.", "The zone's boundary is listed only where a wave doubles the cell.", "In a metal an imaginary mode can depend on the functional: in our test on a compound without moments, one of about 70i cm⁻¹ in r²SCAN was a real 75 in PBEsol.", "The k-points can move a metal's low modes far: in our tests a denser mesh raised one by half in one metal, and made a large imaginary one real in another.", "The dispersion's lines are in the reciprocal axes of the conventional cell, and run from Γ up to the wave that doubles the primitive cell. A point with * is interpolated, which is least sure for the lowest branches, and can make a real mode imaginary.", "A negative frequency is an imaginary one.", "Wavevectors q are in the reciprocal axes of the conventional cell.", "The values leave out spin–orbit coupling."], "caution": "Some of these results are doubtful; see the notes after them.", "structure": {"origin_choice": 2, "cell": {"a": 4.311, "c": 9.848}, "sites": [["La", "2c", 0.25, 0.25, 0.2565], ["Pt", "2a", 0.75, 0.25, 0], ["Pt", "2c", 0.25, 0.25, 0.6198], ["Si", "2b", 0.75, 0.25, 0.5], ["Si", "2c", 0.25, 0.25, 0.8718]], "relaxed_in": "r²SCAN", "starting_structure": "a calculated one from the Materials Project"}, "values": {"has_imaginary_modes": true, "most_imaginary_frequency_cm-1": -35, "most_imaginary_at": "q = (1/4, 1/4, 1/4)", "highest_frequency_cm-1": 351, "optical_frequencies_at_gamma_cm-1": [56, 56, 72, 72, 75, 96, 96, 102, 102, 114, 122, 123, 123, 130, 133, 269, 269, 287, 287, 294, 296, 296, 302, 324, 324, 335, 342], "frequencies_at_zone_boundary_cm-1": {"X": [26, 26, 58, 58, 77, 77, 84, 84, 87, 87, 117, 117, 117, 117, 127, 127, 135, 135, 261, 261, 275, 275, 304, 304, 304, 304, 314, 314, 333, 333], "R": [28, 28, 56, 56, 76, 76, 80, 80, 92, 92, 117, 117, 118, 118, 126, 126, 134, 134, 262, 262, 274, 274, 304, 304, 306, 306, 312, 312, 335, 335], "Z": [41, 41, 46, 46, 61, 61, 71, 75, 75, 98, 98, 109, 109, 120, 120, 122, 134, 139, 271, 271, 286, 286, 286, 296, 296, 311, 314, 323, 323, 351], "M": [61, 61, 72, 72, 83, 83, 94, 94, 112, 112, 113, 113, 118, 118, 127, 127, 140, 140, 252, 252, 272, 272, 274, 274, 299, 299, 319, 319, 327, 327], "A": [61, 61, 82, 82, 84, 84, 90, 90, 104, 104, 114, 114, 116, 116, 129, 129, 141, 141, 255, 255, 273, 273, 273, 273, 299, 299, 319, 319, 329, 329]}, "dispersion_cm-1": {"(ζ, 0, 0)": {"ζ = 0": [0, 0, 0, 56, 56, 72, 72, 75, 96, 96, 102, 102, 114, 123, 123, 123, 130, 133, 269, 269, 287, 287, 294, 296, 296, 302, 324, 324, 335, 342], "ζ = 1/4*": [26, 45, 46, 59, 63, 69, 79, 84, 92, 93, 109, 112, 120, 121, 122, 123, 126, 135, 260, 272, 280, 283, 290, 298, 300, 312, 317, 324, 334, 338], "ζ = 1/2": [26, 26, 58, 58, 77, 77, 84, 84, 87, 87, 117, 117, 117, 117, 127, 127, 135, 135, 261, 261, 275, 275, 304, 304, 304, 304, 314, 314, 333, 333]}, "(ζ, ζ, 0)": {"ζ = 0": [0, 0, 0, 56, 56, 72, 72, 75, 96, 96, 102, 102, 114, 123, 123, 123, 130, 133, 269, 269, 287, 287, 294, 296, 296, 302, 324, 324, 335, 342], "ζ = 1/4*": [-34, 48, 62, 65, 82, 84, 85, 87, 93, 106, 110, 116, 118, 122, 123, 126, 126, 134, 262, 267, 275, 277, 279, 298, 306, 307, 318, 325, 332, 333], "ζ = 1/2": [61, 61, 72, 72, 83, 83, 94, 94, 112, 112, 113, 113, 118, 118, 127, 127, 140, 140, 252, 252, 272, 272, 274, 274, 299, 299, 319, 319, 327, 327]}, "(0, 0, ζ)": {"ζ = 0": [0, 0, 0, 56, 56, 72, 72, 75, 96, 96, 102, 102, 114, 123, 123, 123, 130, 133, 269, 269, 287, 287, 294, 296, 296, 302, 324, 324, 335, 342], "ζ = 1/4*": [23, 23, 38, 55, 55, 65, 65, 75, 97, 97, 100, 106, 106, 122, 122, 123, 132, 137, 270, 270, 286, 286, 290, 296, 296, 305, 324, 324, 325, 348], "ζ = 1/2": [41, 41, 46, 46, 61, 61, 71, 75, 75, 98, 98, 109, 109, 120, 120, 122, 134, 139, 271, 271, 286, 286, 286, 296, 296, 311, 314, 323, 323, 351]}}, "density_of_states": {"bin_width_cm-1": 20, "percent_of_modes": [0, 3, 5, 9, 13, 13, 15, 0, 0, 0, 0, 0, 2, 11, 6, 12, 8, 1], "percent_imaginary": 0.9}, "mean_frequency_cm-1": null, "zero_point_energy_meV_per_atom": null, "vibrational_entropy_J_per_K_mol_atoms": null, "isochoric_heat_capacity_J_per_K_mol_atoms": null}, "ground_state": {"method": "r²SCAN", "program": "our DFT code", "energy_above_hull_meV_per_atom": 0, "magnetic_order": "none"}, "notes_on_the_results": {"notes": ["The imaginary modes weren't calculated again with more k-points, although too few can make one where the bands are steep.", "There are imaginary modes at 1 of the 7 wavevectors that were calculated. The lowest calculated mode is 35i cm⁻¹ at q = (1/4, 1/4, 1/4). It has 96% of its kinetic energy on Pt, and moves the atoms mostly perpendicular to c. Pt moves furthest. So the crystal, as calculated, would distort at 0 K, unless zero-point motion prevents it. Heat can make such a structure stable, which harmonic phonons can't show.", "The sums over the modes don't count as values, since they need every mode to be real. With every imaginary mode, which is 0.9% of all, taken as a real one of the same size, the sums over the zone give a mean frequency of 175 cm⁻¹, a zero-point energy of 32.6 meV per atom, and at 298 K an entropy of 35.4 and a heat capacity of 23.1 J/(K·mol of atoms). The lowest gap in the spectrum runs from 141 to 252 cm⁻¹."]}, "run_times": {"this_property": ["Our DFT code, r²SCAN single point (10 atoms, 512 k-points): 25 s on 4 vCPUs (AMD EPYC).", "Our DFT code, r²SCAN single point, 40 runs: from 23 s (10 atoms, 512 k-points) to 2.3 min (40 atoms, 128 k-points) on 16 vCPUs, summing to 43 min.", "phonopy, phonon spectrum and thermal properties from given force constants (10 atoms): 2 s on 4 vCPUs (AMD EPYC).", "phonopy, phonon density of states from given force constants (10 atoms): 1 s on 4 vCPUs (AMD EPYC).", "phonopy, phonon dispersion from given force constants (10 atoms): 1 s on 4 vCPUs (AMD EPYC).", "Together these used 12 vCPU-hours."]}}